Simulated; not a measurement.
{"formula": "IrSi3", "space_group": "P6_3mc", "property": "sound speeds, the Debye temperature, and rough estimates of the thermal conductivity", "method": {"name": "Christoffel's equation for sound, starting from the crystal as relaxed in r²SCAN+D4", "program": "dft", "in_general": "The elastic constants, from strained cells in the ground state's own method, give the speeds and the Debye temperature. Cahill's model gives the conductivity of a glass, and Slack's formula a rough one for the crystal, with no scattering calculated and the anharmonicity guessed from Poisson's ratio. In our test on 51 measured crystals, with r²SCAN's elastic constants, Slack's was typically off by a factor of 2.6, either way. The ground state's own program gives the stresses. Our own scripts fit the elastic constants to them, and apply the published formulas."}, "caution": "Some of these results are doubtful; see the notes after them.", "values": {"longitudinal_sound_speed_of_a_polycrystal_in_km/s": null, "shear_sound_speed_of_a_polycrystal_in_km/s": null, "Debye_mean_of_the_sound_speeds_in_km/s": null, "highest_sound_speed_in_any_direction_in_km/s": null, "lowest_sound_speed_in_any_direction_in_km/s": null, "acoustic_impedance_of_a_polycrystal_in_MRayl": null, "Debye_temperature_from_the_elastic_constants_in_K": null, "least_lattice_thermal_conductivity_at_300_K_by_Cahill's_model_in_W/(m_K)": null, "lattice_thermal_conductivity_at_300_K_by_Slack's_formula_in_W/(m_K)": null}, "structure": {"cell": {"a": 4.715, "c": 6.345}, "sites": [["Ir", "2b", "1/3", "2/3", 0], ["Si", "6c", 0.1677, 0.8323, 0.3294]], "relaxed_in": "r²SCAN+D4", "starting_structure": "a calculated one from the Materials Project"}, "notes_on_the_results": {"notes": ["Sound, from the elastic constants by the DFT code's r²SCAN+D4: there are no speeds to give.", "Stiffness: a strain of about 2% moves atoms by up to 0.26 Å, which gains up to 12 meV per atom, so the crystal is unstable or nearly so, and there are no reliable elastic constants.", "A linear fit to the stresses all the same gives, in GPa, C₁₁ = 84.6, C₁₂ = 383, C₁₃ = 59.7, C₃₃ = 202, C₄₄ = 22.8 (atoms relaxed under strains of about 2%, x along a and y in the plane of a and b). By those the crystal would be mechanically unstable. These numbers may be far off, and don't count as results."]}, "run_times": {"this_calculation": ["r²SCAN+D4 relaxation in a fixed cell for the elastic constants, 5 runs (8 atoms, 2,156 k-points): from 14 s (4 steps) to 5.0 min (13 steps) on 16 vCPUs, summing to 9.3 min.", "r²SCAN+D4 single point for the elastic constants (8 atoms, 2,156 k-points): 12 s on 4 vCPUs (AMD EPYC).", "Together these used 2.5 vCPU-hours."]}}